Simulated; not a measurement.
{"what": "Modifying a surface, as before an etch: added Br, on bare Cu(110)", "coverage": "4 Br atoms in the cell, which is 5.6 per nm², or 1/2 for each (1×1) cell of the unreconstructed face", "series": "The coverage changes, through 1, 2, 4, 6, 8 and 12 in the cell.", "method": "Plane-wave PAW DFT in our DFT code, with a smooth cutoff centred on 570 eV, a Γ-centred 3×5 mesh, a dipole correction, and Gaussian smearing of 0.2 eV, extrapolated to zero. Slabs and gases were relaxed in r²SCAN+rVV10. RPBE and rev-vdW-DF2 are single points on the r²SCAN+rVV10 structures and lattice, and of those only rev-vdW-DF2 has dispersion. The cell keeps the untreated lattice, so a modified layer can be strained. Energies have no zero-point, thermal or spin–orbit terms, and none is a barrier. Each slab's energy had a search for lower electronic states, spin-polarised ones included. Each gas is the lowest of a few shapes, in each functional's own lowest spin, which needn't be the measured ground state.", "starting_surface": "Cu₆₄, over 71.7 Å². The slab was cut from the bulk crystal, with 8 atomic layers. The lowest 3 are held at the bulk's places.", "search": "Basin hopping with short anneals, on the learned potentials PET-MAD-XS and PET-MAD-S (1.6), which have no spin, tried 9,708 structures, with the added atoms on the surface, in its bonds and beneath it. The lowest structures with other added elements were also tried here, first on a learned potential. The surface's own atoms could move, but none was added or lost. A structure didn't count if a molecule had come off, if two like added atoms had bonded, if one lay among the held atoms, or if it stood over 6 Å above the starting top. DFT calculated 17 of them and relaxed 4, with PET-MAD-S choosing the optimiser's steps. DFT ranked them without spin, apart from the few that had a search for lower states, and then tried 9 of the others again with spin. The lowest in this cell needn't be the real surface's form, nor one that it can reach.", "known_errors": "This kind's check against measurements passed for structures, and missed for energies and levels. In r²SCAN+rVV10, 25 bond lengths of adatoms on metals, Si and Ge were off by a mean 1.3% (0.03 Å), and the commonest site was right in all 30 layers, though for I on Ni(100) the lowest structure was a rebuilt one, and not the measured overlayer. It overbound H, O, Cl and I on metals by a mean 12% of the bond to the free atom (0.41 eV in 14 cases, against a mark of 8%), and by 28% in the four with a halogen. On those 14, rev-vdW-DF2 erred by 12% and RPBE by 5%. They take the lowest calculated coverage, which can be below the measured one. In r²SCAN+rVV10, eight changes of a work function, ionisation energy or electron affinity were off by a mean 38% (0.51 eV, against a mark of 25%), and 11 of 12 measured signs were right. The largest error was 87% (2.6 eV), for O on diamond, where the search found a rebuilt layer that the real surface needn't have. Against nine measured enthalpies of reactions among main-group gases, the bare electronic energies were off by a mean 2% (0.16 eV) in r²SCAN+rVV10, 8% in RPBE, 5% in rev-vdW-DF2 and 2% in HSE06. Against four of tungsten's fluorides, which also lack spin–orbit coupling, r²SCAN+rVV10 overbound by a mean 7% (0.9 eV). Removal energies haven't been checked against measurements, and aren't etch rates. They can jump by several eV between coverages, with how well the hole heals. Of about 1,600 whose remaining atoms another calculation also reached, a fifth were over 10% lower with the rest in its lowest known form. RPBE's removal energies can be far below the others'. In one test each on Si, TiN and HfO₂, relaxing the slabs in RPBE at its own volume raised them by 1, 5 and 19% (up to 0.65 eV), which closed under a fifth of that difference. A second search, twice as hard and from another seed, ended over 0.05 eV a cell above or below the first in 3 of 78 plain overlayers, and in 33 of 76 rebuilt layers. Those 33 differed by a median 3% of the mean reaction energy (0.04 eV), and four by over 10%. On the same structures and one k-point, VASP differed from our DFT code by a mean 0.7% in both 173 reaction energies (0.01 eV) and 100 removal energies (0.03 eV).", "lowest_structure_in_r²SCAN+rVV10": "The added atoms lie on the surface, and break none of its back bonds.", "reaction_energies_eV (negative is downhill)": [{"reaction": "1/2 Br₂(g) → Br(surface)", "mean_from_the_starting_surface": {"r²SCAN+rVV10": -2.41, "RPBE": -1.62, "rev-vdW-DF2": -2.06}, "methods_on_its_sign": "they agree", "mean_from_2_to_4_in_the_cell": {"r²SCAN+rVV10": -2.44, "RPBE": -1.61, "rev-vdW-DF2": -2.09}}, {"reaction": "Br(g) → Br(surface)", "mean_from_the_starting_surface": {"r²SCAN+rVV10": -3.58, "RPBE": -2.73, "rev-vdW-DF2": -3.3}, "methods_on_its_sign": "they agree"}, {"reaction": "HBr(g) → Br(surface) + 1/2 H₂(g)", "mean_from_the_starting_surface": {"r²SCAN+rVV10": -1.89, "RPBE": -1.14, "rev-vdW-DF2": -1.62}, "methods_on_its_sign": "they agree"}], "taking_off_an_atom": {"about": "The energy to take one atom of the surface into the gas, alone or with ligands from within 5 Å. PET-MAD-S ranked up to 12 unlike atoms that have enough within that reach, mostly with only their own and the nearest others, and DFT relaxed what the easiest of those left behind. That had no further search, so each value is an upper bound on its reaction's energy in this cell. A lone atom was taken from a modified site. Bonds and moves are net changes, since a like atom can drop into the hole. Only these products were tried.", "from_this_surface": [{"leaves_as": "Cu(g)", "its_unpaired_electrons_in_r²SCAN+rVV10": 1, "energy_eV": {"r²SCAN+rVV10": 4.59, "RPBE": 3.45, "rev-vdW-DF2": 4.01}, "methods_on_the_sign": "they agree", "bonds_cut": {"Cu–Cu": 7, "Cu–Br": 1}, "net_bonds_gained_by_the_rest": {"Cu–Br": 3}, "atoms_tried": 1, "largest_move_of_the_rest_Å": 1.66}, {"leaves_as": "CuBr(g)", "its_unpaired_electrons_in_r²SCAN+rVV10": 0, "energy_eV": {"r²SCAN+rVV10": 4.45, "RPBE": 2.66, "rev-vdW-DF2": 3.77}, "methods_on_the_sign": "they agree", "bonds_cut": {"Cu–Cu": 7, "Cu–Br": 1}, "its_ligands": "It had 1 of its 1 ligand already.", "atoms_tried": 3, "largest_move_of_the_rest_Å": 0.11}, {"leaves_as": "CuBr₂(g)", "its_unpaired_electrons_in_r²SCAN+rVV10": 1, "energy_eV": {"r²SCAN+rVV10": 5.21, "RPBE": 3.03, "rev-vdW-DF2": 4.47}, "methods_on_the_sign": "they agree", "bonds_cut": {"Cu–Cu": 7, "Cu–Br": 3}, "its_ligands": "It had 1 of its 2 ligands, and took 1 from other atoms.", "atoms_tried": 2, "largest_move_of_the_rest_Å": 0.1}], "from_the_starting_surface": [{"leaves_as": "Cu(g)", "its_unpaired_electrons_in_r²SCAN+rVV10": 1, "energy_eV": {"r²SCAN+rVV10": 4.51, "RPBE": 3.31, "rev-vdW-DF2": 3.91}, "methods_on_the_sign": "they agree", "bonds_cut": {"Cu–Cu": 7}, "atoms_tried": 3, "largest_move_of_the_rest_Å": 0.06}]}, "the_modified_layer": {"about": "All in r²SCAN+rVV10, as means over each group. For the surface's own atoms, two numbers are the values before and after the modification. Bonds are judged by distance. A back bond joins two of the starting surface's atoms, other than H and terminal groups, and counts as broken once it's 25% longer or another atom has gone into it. ICOHP (more negative for a stronger covalent bond, and not a bond energy) and the bond order ICOBI come from our DFT code's own, still provisional projection, and compare only between bonds of the same elements. Bader's charges are left out where their basins are in doubt. Löwdin's depend on the projection, and show only trends.", "added_atoms": [{"atoms": "4 Br, bonded to 2 Cu", "height_over_those_Å": 1.98, "Bader_charge_e": -0.42, "Löwdin_charge_e": -0.42, "Br–Cu": {"length_Å": 2.349, "ICOHP_eV": -1.84, "ICOBI": 0.28}}], "lowest_and_highest_added_atom_over_the_starting_top_Å": [2.01, 2.01], "mean_distance_to_the_nearest_like_added_atom_Å": {"Br": 4.36}, "the_surface's_atoms": [{"atoms": "8 Cu, bonded to 1 Br of the added atoms", "rise_Å": 0.03, "Bader_charge_e": [0.0, 0.19], "change_of_Löwdin_charge_e": 0.19, "back_bonds_an_atom": {"before": 7.0, "kept": 7.0}, "kept_back_bonds": {"to": "Cu", "length_Å": [2.474, 2.503], "ICOHP_eV": [-0.93, -0.85], "ICOBI": [0.142, 0.127]}}], "broken_back_bonds_in_the_cell": 0}, "levels_eV": {"work_function_before_and_after": {"r²SCAN+rVV10": [4.54, 5.68], "RPBE": [4.3, 5.4], "rev-vdW-DF2": [4.73, 5.68]}, "its_change": {"r²SCAN+rVV10": 1.14, "RPBE": 1.1, "rev-vdW-DF2": 0.95}}, "other_structures": {"others_that_r²SCAN+rVV10_relaxed_to_within_0.01_to_0.2_eV_a_cell": 1, "some_with_other_sites_or_bonds (which needn't be the next lowest)": [{"r²SCAN+rVV10_energy_above_this_one_eV_a_cell": 0.59, "added_atoms": "3 Br bonded to 3 Cu; 1 Br bonded to 4 Cu. Broken bonds of the surface's own: 6. New ones: 4."}]}, "structure": {"about": "Relaxed in r²SCAN+rVV10, in Cartesian Å, and without its 32 deepest atoms.", "cell": [[10.07, 0.0, 0.0], [0.0, 7.121, 0.0], [0.0, 0.0, 28.0]], "added": ["Br 1.26 3.57 12.73", "Br 6.29 3.57 12.73", "Br 8.81 0.01 12.73", "Br 3.77 0.01 12.73"], "others": ["Cu 7.54 0.00 10.76", "Cu 2.51 0.00 10.76", "Cu 5.02 3.56 10.76", "Cu 10.06 3.56 10.76", "Cu 0.01 0.00 10.75", "Cu 7.56 3.56 10.75", "Cu 2.52 3.56 10.75", "Cu 5.04 0.00 10.75", "Cu 8.81 5.32 9.52", "Cu 1.26 5.36 9.52", "Cu 6.29 5.36 9.52", "Cu 3.77 5.32 9.52", "Cu 8.81 1.80 9.52", "Cu 3.77 1.80 9.52", "Cu 6.29 1.76 9.52", "Cu 1.26 1.76 9.52", "Cu 0.00 3.56 8.29", "Cu 7.55 3.56 8.29", "Cu 7.55 0.00 8.29", "Cu 5.04 3.56 8.29", "Cu 10.06 0.00 8.29", "Cu 2.52 7.12 8.29", "Cu 2.51 3.56 8.29", "Cu 5.03 0.00 8.29", "Cu 6.29 5.34 7.02", "Cu 8.81 5.34 7.02", "Cu 1.26 5.34 7.02", "Cu 8.81 1.78 7.02", "Cu 3.78 1.78 7.02", "Cu 3.78 5.34 7.02", "Cu 6.29 1.78 7.02", "Cu 1.26 1.78 7.02"]}, "run_times": ["r²SCAN+rVV10 relaxation of the starting surface in our DFT code, with other functionals' single points (64 atoms): 1,625 s on 16 vCPUs (AMD EPYC).", "r²SCAN+rVV10 relaxations of a gas in our DFT code, with other functionals' single points, 7 runs (1 to 3 atoms): 29 to 1,428 s each on 8 vCPUs (AMD EPYC, Intel Xeon).", "relaxations with the treatment undone, on the learned potential PET-MAD-S (1.6): 25 s on 32 vCPUs (AMD EPYC).", "r²SCAN+rVV10 relaxations of the surfaces that products leave behind, in our DFT code, with other functionals' single points, 2 runs (63 to 67 atoms): 877 to 17,204 s each on 32 vCPUs (AMD EPYC, Intel Xeon).", "basin hopping on the learned potentials PET-MAD-XS and PET-MAD-S (1.6), 2 runs (68 atoms): 427 to 533 s each on 16 vCPUs (AMD EPYC).", "r²SCAN+rVV10 relaxations of a coverage's candidates in our DFT code, with other functionals' single points, 3 runs (68 atoms): 1,407 to 4,315 s each on 32 vCPUs (AMD EPYC, AMD EPYC 9755, Intel Xeon).", "relaxations with a learned potential, and not DFT (68 atoms): 1 s on one shared H100."]}